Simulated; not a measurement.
{"formula": "Fe14CoGe", "space_group": "Cmmm", "property": "plasma frequency and Fermi velocity", "method": {"name": "r²SCAN", "program": "The DFT code and BoltzTraP2 26.3.1", "known_error": "In our tests on 28 metals, its plasma frequencies missed the measured ones by 13% in the median and were mostly too high, most of all in the magnets Fe and FeSn, at 1.7 and 2.6 times the measured."}, "notes": ["BoltzTraP2 interpolated the bands from 1281 irreducible k-points. The sums over the Fermi surface are at 300 K, without spin–orbit coupling. The plasma frequency is Drude's, unscreened. All electrons are taken to have one mean free path λ, which isn't calculated. Correlations that make electrons heavier are left out.", "These are the figures of the magnetic order that is given, and can change much with that order.", "The remaining notes are on the crystal's structure and ground state.", "r²SCAN puts the magnetic metals Cr, Fe and Co too low in energy beside many of their compounds, so one that has been made can seem unstable, most of all where that element is among its competing phases.", "r²SCAN can give a metal moments that are too large, or that the real one lacks, and can choose the wrong order."], "structure": {"cell": {"a": 5.793, "b": 8.069, "c": 8.069}, "sites": [["Fe", "2a", 0, 0, 0], ["Fe", "2b", 0.5, 0, 0], ["Fe", "4e", 0.25, 0.25, 0], ["Fe", "4f", 0.25, 0.25, 0.5], ["Fe", "8n", 0, 0.247, 0.2508], ["Fe", "8o", 0.2568, 0, 0.2483], ["Co", "2c", 0.5, 0, 0.5], ["Ge", "2d", 0, 0, 0.5]], "relaxed_in": "r²SCAN", "starting_structure": "a calculated one from the Alexandria database"}, "values": {"plasma_frequency_eV": 4.4, "rms_fermi_velocity_1e5_m_per_s": 4.33, "resistivity_times_mean_free_path_1e-16_ohm_m2": 14.0, "lowest_plasma_frequency_eV": 4.24, "highest_plasma_frequency_eV": 4.6, "resistivity_times_mean_free_path_along_best_axis_1e-16_ohm_m2": 11.9, "resistivity_times_mean_free_path_along_worst_axis_1e-16_ohm_m2": 15.8, "spin_polarisation_of_current_percent": 66}, "ground_state": {"method": "r²SCAN", "program": "dft", "energy_above_hull_meV_per_atom": 14, "magnetic_order": "ferromagnetic"}, "notes_on_the_results": {"notes": ["The plasma frequency is 4.60 eV along a, 4.34 along c and 4.24 along b, with a root mean square of 4.40.", "The resistivity times λ is 11.9 × 10⁻¹⁶ Ω m² along a, 14.9 along c and 15.8 along b, with a harmonic mean of 14.0.", "The mean plasma frequency is 4.00 eV for the majority spin and 1.82 eV for the minority spin, which add in squares. In these sums the two spins have 0.14 and 0.32 states per eV and atom, with root-mean-square velocities of 7.11 and 2.15 × 10⁵ m/s. With one relaxation time, the current's spin polarisation is 66%, in favour of the majority spin."]}, "run_times": {"this_property": ["r²SCAN single point with band energies, 15 runs (16 atoms, 1,152 k-points, spin-polarised): from 65 s (bands at 78 k-points) to 2.0 min (bands at 256 k-points) on 16 vCPUs (AMD EPYC), summing to 21 min.", "BoltzTraP2, band interpolation and Boltzmann transport, 4 runs (16 atoms, 25 bands): from 19 s (78 irreducible k-points) to 37 s (1,281 irreducible k-points) on 4 vCPUs (Intel Xeon), summing to 1.7 min.", "Together these used 5.6 vCPU-hours."]}}